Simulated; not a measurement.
{"material": "Sb(0001) on Ga₂O₃(010) (β-gallia structure)", "family": "metal films on oxides and halides", "design": {"metal": "Sb(0001)", "substrate": "Ga2O3(010)"}, "interface": "Sb(0001) on Ga₂O₃(010) (β-gallia structure)", "metal_structure": "α-arsenic", "model": "A clean film on a clean face, at 0 K. It is strained to a common cell with at least six of its atoms to a layer, and never to a smaller one or a multiple of that, even where the two lattices match, so it usually meets the face at many different sites. The work of adhesion is the work to part them, or twice the metal's surface energy if that is less. The contact angle follows from it by the Young–Dupré equation.", "method": "r²SCAN+rVV10 with PAW at 450 eV, in the DFT code. The learned potential PET-MAD searched for the face's reconstruction and the film's placing, and DFT relaxed the lowest that it found, with the ceramic's lower half held and the film's outer layers rigid. There is no dipole correction. Each material's crystal and surface energy, and an insulator's band edges, were calculated once beforehand, and aren't among this design's timed runs.", "check_against_measurements": {"summary": "The work of adhesion was compared with published wetting, mostly read at second hand (Harding 1970, Ogino 1973, Li 1992, Gladkikh 2015, and others). Nearly all is of liquid drops, whose works were divided by 0.78, the median ratio of the liquids' measured tensions to the calculated surface energies. On 46 pairs, changes were 0.73 J/m² off, against 0.84 for predicting none, but changes of substrate alone were no better than predicting none, and Fe, Co and Ni on silica came out about 1 J/m² too low. So the least change is supported only for a change of metal. A single contact angle, fitted to all pairs, does better, at 0.60. Pairs that reacted in the laboratory were left out, though some are allowed here, such as Ti on MgO. The angle was not scored, and the height and the barrier are unchecked. Three pairs that were found later, on Y₂O₃ and BaTiO₃, were missed by 0.4 to 0.6 J/m², and leave those figures nearly as they are. Only 16 of the listed crystals were compared, so the rest are unchecked, as are films of Sb, Bi and compounds.", "properties": {"work of adhesion": {"bar": "missed, with an error in a change of 0.73 J/m² where at most 0.45 was allowed, and 73% of signs right where 80% were needed", "least_change_taken_as_resolved": "0.8 J/m²"}}, "failed": {"a work of adhesion's change between two substrates": "an error in a change of 0.68 J/m², against a bar of 0.45 and 0.60 for predicting no change"}}, "known_limit": "The work to part is the strained film's, while the metal's surface energy is the unstrained one. The contact angle, the cap on the work of adhesion and any interface energy therefore mix the two, and may be biased where the strain changes the film's area by over 5%, as it does in this cell. The size of that bias wasn't calculated.", "warnings": ["To fit the cell, the film is strained by over 7% in one direction, far more than a thick film would hold. The work to part is that strained film's, while the metal's surface energy, which sets the contact angle and caps the work of adhesion, is the unstrained one."], "work_of_adhesion_J_per_m2": 0.59, "work_to_part_J_per_m2": 0.59, "work_to_part_before_sides_relax_J_per_m2": 1.06, "work_to_part_by_PET_MAD_J_per_m2": 0.35, "given_back_as_sides_relax_J_per_m2": {"film": 0.15, "ceramic": 0.33}, "contact_angle_degrees": 16, "metal_surface_energy_J_per_m2": 0.3, "ceramic_surface_energy_mean_of_both_faces_J_per_m2": 2.01, "first_layer_above_highest_ceramic_atom_angstrom": 2.16, "first_layer_to_nearest_ceramic_atom": {"Sb–Ga": {"least_angstrom": 2.66, "mean_angstrom": 2.98, "film_atoms": 8, "film_atoms_near_the_least": 5, "near_means_within_angstrom": 0.35}, "Sb–O": {"least_angstrom": 2.06, "mean_angstrom": 2.82, "film_atoms": 8, "film_atoms_near_the_least": 1, "near_means_within_angstrom": 0.35}}, "in_the_top_angstrom_of_a_cell_of_the_bare_face": "6 O and 4 Ga", "area_angstrom2": 137.4, "film_principal_strains": [0.0873, -0.0261], "angle_as_laid_between_film_shortest_in_plane_bond_and_face_shortest_repeat_degrees": 20.4, "k_mesh": [2, 2, 1], "electron_barrier_with_HSE06_edges_eV": 1.53, "ceramic_HSE06_gap_on_its_mesh_eV": 4.26, "barrier_range_over_the_middle_atoms_eV": 1.04, "barrier_definition": "The bulk's HSE06 conduction edge, lined up on the electrostatic potential at the slab's middle atoms, less the slab's r²SCAN+rVV10 Fermi level. The range is the span of those atoms' line-ups. That span is between single sites of a thin, relaxed slab, and isn't the mean's error. In 173 test designs the innermost atoms alone moved the mean by at most about 0.25 eV.", "bulk_HSE06_and_r2SCAN_edges_seconds_on_16_CPUs": 66, "crystals": ["Ga₂O₃ is indexed in C2/m, with a = 12.210 Å, b = 3.032 Å, c = 5.794 Å, β = 103.8°, as DFT relaxed it.", "Sb is indexed in R-3m, with a = 4.328 Å, c = 11.344 Å, as DFT relaxed it. It started from the Crystallography Open Database's entry 9009655, which PET-MAD relaxed first."], "structure_relaxed_by_PET_MAD": {"cell_angstrom": [[-2.736, 11.261, 0.0], [-12.202, 0.0, 0.0], [0.0, 0.0, 30.179]], "elements": ["Ga", "Ga", "Ga", "Ga", "Ga", "Ga", "Ga", "Ga", "O", "O", "O", "O", "O", "O", "O", "O", "O", "O", "O", "O", "Ga", "Ga", "Ga", "Ga", "Ga", "Ga", "Ga", "Ga", "O", "O", "O", "O", "O", "O", "O", "O", "O", "O", "O", "O", "Ga", "Ga", "Ga", "Ga", "Ga", "Ga", "Ga", "Ga", "O", "O", "O", "O", "O", "O", "O", "O", "O", "O", "O", "O", "Ga", "Ga", "Ga", "Ga", "Ga", "Ga", "Ga", "Ga", "O", "O", "O", "O", "O", "O", "O", "O", "O", "O", "O", "O", "Ga", "Ga", "Ga", "Ga", "Ga", "Ga", "Ga", "Ga", "O", "O", "O", "O", "O", "O", "O", "O", "O", "O", "O", "O", "Ga", "Ga", "Ga", "Ga", "Ga", "Ga", "Ga", "Ga", "O", "O", "O", "O", "O", "O", "O", "O", "O", "O", "O", "O", "Sb", "Sb", "Sb", "Sb", "Sb", "Sb", "Sb", "Sb", "Sb", "Sb", "Sb", "Sb", "Sb", "Sb", "Sb", "Sb", "Sb", "Sb", "Sb", "Sb", "Sb", "Sb", "Sb", "Sb", "Sb", "Sb", "Sb", "Sb", "Sb", "Sb", "Sb", "Sb", "Sb", "Sb", "Sb", "Sb", "Sb", "Sb", "Sb", "Sb", "Sb", "Sb", "Sb", "Sb", "Sb", "Sb", "Sb", "Sb"], "positions_angstrom": [[-5.7, 4.509, 5.843], [-7.068, 10.14, 5.843], [-7.867, 1.117, 5.842], [-9.235, 6.748, 5.842], [-2.08, 0.945, 5.85], [-3.448, 6.575, 5.85], [-11.49, 4.684, 5.85], [-12.858, 10.314, 5.85], [-4.823, 3.044, 5.566], [-6.191, 8.674, 5.566], [-8.747, 2.581, 5.566], [-10.115, 8.211, 5.566], [-13.172, 4.216, 5.524], [-14.54, 9.847, 5.524], [-0.398, 1.412, 5.524], [-1.765, 7.042, 5.524], [-9.691, 5.052, 5.501], [-11.059, 10.683, 5.501], [-3.879, 0.574, 5.5], [-5.247, 6.205, 5.5], [-11.604, 1.645, 7.02], [-12.972, 7.275, 7.02], [-1.965, 3.984, 7.02], [-3.333, 9.615, 7.02], [-8.916, 3.665, 7.067], [-10.284, 9.295, 7.067], [-4.653, 1.963, 7.068], [-6.021, 7.594, 7.068], [-10.246, 0.399, 7.186], [-11.614, 6.03, 7.186], [-3.324, 5.229, 7.186], [-4.692, 10.86, 7.186], [-6.508, 1.296, 7.074], [-7.876, 6.926, 7.074], [-7.061, 4.332, 7.073], [-8.429, 9.963, 7.073], [-2.647, 2.23, 7.177], [-4.015, 7.861, 7.177], [-10.922, 3.399, 7.177], [-12.29, 9.029, 7.177], [-6.082, 4.481, 8.649], [-7.45, 10.111, 8.649], [-7.489, 1.15, 8.649], [-8.857, 6.78, 8.649], [-2.152, 0.874, 8.649], [-3.52, 6.505, 8.649], [-11.418, 4.756, 8.649], [-12.786, 10.386, 8.649], [-4.843, 3.133, 8.649], [-6.211, 8.763, 8.649], [-8.727, 2.498, 8.649], [-10.095, 8.128, 8.649], [-1.057, 4.171, 8.649], [-2.425, 9.801, 8.649], [-12.513, 1.46, 8.649], [-13.881, 7.09, 8.649], [-9.429, 5.008, 8.649], [-10.797, 10.639, 8.649], [-4.141, 0.622, 8.649], [-5.509, 6.252, 8.649], [-11.522, 1.674, 10.172], [-12.872, 7.287, 10.166], [-2.047, 3.954, 10.186], [-3.426, 9.608, 10.174], [-8.934, 3.694, 10.102], [-10.313, 9.324, 10.093], [-4.623, 1.937, 10.103], [-5.997, 7.574, 10.087], [-10.329, 0.279, 10.218], [-11.644, 5.933, 10.176], [-3.239, 5.356, 10.234], [-4.646, 10.967, 10.184], [-6.458, 1.347, 10.147], [-7.824, 6.974, 10.183], [-7.103, 4.285, 10.152], [-8.476, 9.908, 10.178], [-2.65, 2.192, 10.181], [-4.021, 7.827, 10.215], [-10.914, 3.439, 10.191], [-12.284, 9.059, 10.207], [-6.179, 4.418, 11.752], [-7.544, 10.09, 11.79], [-7.389, 1.2, 11.744], [-8.77, 6.801, 11.791], [-2.165, 0.839, 11.764], [-3.46, 6.5, 11.769], [-11.386, 4.777, 11.736], [-12.846, 10.432, 11.79], [-4.858, 3.177, 11.59], [-6.265, 8.782, 11.602], [-8.702, 2.458, 11.592], [-10.03, 8.116, 11.613], [-1.04, 4.183, 11.748], [-2.449, 9.731, 11.781], [-12.526, 1.498, 11.745], [-13.837, 7.116, 11.795], [-9.362, 5.054, 11.626], [-10.834, 10.729, 11.644], [-4.184, 0.565, 11.626], [-5.451, 6.146, 11.677], [-11.426, 1.731, 13.197], [-12.583, 7.296, 13.139], [-1.973, 3.844, 13.295], [-3.626, 9.586, 13.198], [-8.854, 3.743, 12.957], [-10.28, 9.434, 12.91], [-4.69, 1.882, 12.947], [-6.007, 7.479, 12.898], [-10.36, 0.301, 13.348], [-11.385, 5.999, 13.148], [-3.13, 5.299, 13.45], [-4.836, 10.882, 13.178], [-6.433, 1.398, 13.259], [-7.728, 7.067, 13.344], [-7.128, 4.256, 13.282], [-8.56, 9.843, 13.342], [-2.84, 2.23, 13.135], [-4.196, 7.784, 13.235], [-10.71, 3.405, 13.173], [-12.09, 9.08, 13.226], [-8.2, 8.305, 15.388], [-11.767, 11.162, 15.419], [-15.85, 9.704, 15.89], [-11.4, 15.393, 15.771], [-15.642, 14.083, 15.419], [-7.635, 12.524, 15.694], [-15.138, 18.248, 15.861], [-19.146, 16.733, 15.241], [-10.724, 8.942, 17.112], [-14.091, 11.502, 17.178], [-6.502, 10.183, 16.988], [-14.032, 15.844, 17.031], [-18.169, 14.478, 16.949], [-10.207, 13.047, 17.081], [-17.741, 18.506, 17.102], [-9.917, 17.403, 17.069], [-5.139, 7.968, 19.387], [-8.873, 10.783, 19.387], [-13.107, 9.375, 19.387], [-8.374, 15.006, 19.387], [-12.608, 13.598, 19.387], [-16.842, 12.19, 19.387], [-12.109, 17.821, 19.387], [-16.342, 16.413, 19.387], [-7.795, 8.437, 20.898], [-11.53, 11.252, 20.898], [-15.763, 9.844, 20.898], [-11.03, 15.475, 20.898], [-15.264, 14.067, 20.898], [-7.296, 12.66, 20.898], [-14.765, 18.29, 20.898], [-18.999, 16.882, 20.898], [-10.451, 8.906, 23.169], [-14.186, 11.721, 23.169], [-6.217, 10.314, 23.169], [-13.686, 15.944, 23.169], [-17.92, 14.536, 23.169], [-9.952, 13.129, 23.169], [-17.421, 18.759, 23.169], [-9.452, 17.352, 23.169], [-5.139, 7.968, 24.679], [-8.873, 10.783, 24.679], [-13.107, 9.375, 24.679], [-8.374, 15.006, 24.679], [-12.608, 13.598, 24.679], [-16.842, 12.19, 24.679], [-12.109, 17.821, 24.679], [-16.342, 16.413, 24.679]]}, "structure_relaxed_by_DFT": {"cell_angstrom": [[-2.736, 11.261, 0.0], [-12.202, 0.0, 0.0], [0.0, 0.0, 30.179]], "elements": ["Ga", "Ga", "Ga", "Ga", "Ga", "Ga", "Ga", "Ga", "O", "O", "O", "O", "O", "O", "O", "O", "O", "O", "O", "O", "Ga", "Ga", "Ga", "Ga", "Ga", "Ga", "Ga", "Ga", "O", "O", "O", "O", "O", "O", "O", "O", "O", "O", "O", "O", "Ga", "Ga", "Ga", "Ga", "Ga", "Ga", "Ga", "Ga", "O", "O", "O", "O", "O", "O", "O", "O", "O", "O", "O", "O", "Ga", "Ga", "Ga", "Ga", "Ga", "Ga", "Ga", "Ga", "O", "O", "O", "O", "O", "O", "O", "O", "O", "O", "O", "O", "Ga", "Ga", "Ga", "Ga", "Ga", "Ga", "Ga", "Ga", "O", "O", "O", "O", "O", "O", "O", "O", "O", "O", "O", "O", "Ga", "Ga", "Ga", "Ga", "Ga", "Ga", "Ga", "Ga", "O", "O", "O", "O", "O", "O", "O", "O", "O", "O", "O", "O", "Sb", "Sb", "Sb", "Sb", "Sb", "Sb", "Sb", "Sb", "Sb", "Sb", "Sb", "Sb", "Sb", "Sb", "Sb", "Sb", "Sb", "Sb", "Sb", "Sb", "Sb", "Sb", "Sb", "Sb", "Sb", "Sb", "Sb", "Sb", "Sb", "Sb", "Sb", "Sb", "Sb", "Sb", "Sb", "Sb", "Sb", "Sb", "Sb", "Sb", "Sb", "Sb", "Sb", "Sb", "Sb", "Sb", "Sb", "Sb"], "positions_angstrom": [[-5.7, 4.509, 5.843], [-7.068, 10.14, 5.843], [-7.867, 1.117, 5.842], [-9.235, 6.748, 5.842], [-2.08, 0.945, 5.85], [-3.448, 6.575, 5.85], [-11.49, 4.684, 5.85], [-12.858, 10.314, 5.85], [-4.823, 3.044, 5.566], [-6.191, 8.674, 5.566], [-8.747, 2.581, 5.566], [-10.115, 8.211, 5.566], [-13.172, 4.216, 5.524], [-14.54, 9.847, 5.524], [-0.398, 1.412, 5.524], [-1.765, 7.042, 5.524], [-9.691, 5.052, 5.501], [-11.059, 10.683, 5.501], [-3.879, 0.574, 5.5], [-5.247, 6.205, 5.5], [-11.604, 1.645, 7.02], [-12.972, 7.275, 7.02], [-1.965, 3.984, 7.02], [-3.333, 9.615, 7.02], [-8.916, 3.665, 7.067], [-10.284, 9.295, 7.067], [-4.653, 1.963, 7.068], [-6.021, 7.594, 7.068], [-10.246, 0.399, 7.186], [-11.614, 6.03, 7.186], [-3.324, 5.229, 7.186], [-4.692, 10.86, 7.186], [-6.508, 1.296, 7.074], [-7.876, 6.926, 7.074], [-7.061, 4.332, 7.073], [-8.429, 9.963, 7.073], [-2.647, 2.23, 7.177], [-4.015, 7.861, 7.177], [-10.922, 3.399, 7.177], [-12.29, 9.029, 7.177], [-6.082, 4.481, 8.649], [-7.45, 10.111, 8.649], [-7.489, 1.15, 8.649], [-8.857, 6.78, 8.649], [-2.152, 0.874, 8.649], [-3.52, 6.505, 8.649], [-11.418, 4.756, 8.649], [-12.786, 10.386, 8.649], [-4.843, 3.133, 8.649], [-6.211, 8.763, 8.649], [-8.727, 2.498, 8.649], [-10.095, 8.128, 8.649], [-1.057, 4.171, 8.649], [-2.425, 9.801, 8.649], [-12.513, 1.46, 8.649], [-13.881, 7.09, 8.649], [-9.429, 5.008, 8.649], [-10.797, 10.639, 8.649], [-4.141, 0.622, 8.649], [-5.509, 6.252, 8.649], [-11.522, 1.672, 10.168], [-12.878, 7.287, 10.177], [-2.048, 3.951, 10.186], [-3.423, 9.608, 10.182], [-8.94, 3.693, 10.111], [-10.318, 9.331, 10.094], [-4.62, 1.935, 10.11], [-5.995, 7.564, 10.086], [-10.335, 0.277, 10.204], [-11.649, 5.935, 10.158], [-3.232, 5.356, 10.222], [-4.642, 10.965, 10.167], [-6.461, 1.363, 10.136], [-7.824, 6.969, 10.169], [-7.107, 4.273, 10.137], [-8.478, 9.914, 10.161], [-2.645, 2.191, 10.154], [-4.011, 7.825, 10.191], [-10.922, 3.44, 10.169], [-12.295, 9.06, 10.184], [-6.175, 4.417, 11.732], [-7.542, 10.089, 11.776], [-7.399, 1.201, 11.732], [-8.775, 6.8, 11.782], [-2.172, 0.827, 11.757], [-3.462, 6.511, 11.751], [-11.38, 4.786, 11.725], [-12.843, 10.419, 11.782], [-4.852, 3.175, 11.587], [-6.269, 8.777, 11.576], [-8.715, 2.461, 11.596], [-10.024, 8.123, 11.589], [-1.031, 4.19, 11.728], [-2.451, 9.732, 11.776], [-12.538, 1.496, 11.724], [-13.838, 7.107, 11.796], [-9.357, 5.044, 11.605], [-10.826, 10.723, 11.604], [-4.189, 0.57, 11.597], [-5.456, 6.154, 11.632], [-11.398, 1.736, 13.139], [-12.588, 7.304, 13.161], [-1.948, 3.823, 13.275], [-3.609, 9.579, 13.219], [-8.861, 3.753, 12.97], [-10.282, 9.439, 12.892], [-4.684, 1.872, 12.947], [-6.008, 7.479, 12.876], [-10.361, 0.304, 13.304], [-11.359, 6.034, 13.094], [-3.131, 5.275, 13.416], [-4.854, 10.842, 13.132], [-6.432, 1.397, 13.233], [-7.722, 7.061, 13.318], [-7.126, 4.262, 13.251], [-8.563, 9.854, 13.313], [-2.827, 2.215, 13.09], [-4.197, 7.772, 13.208], [-10.73, 3.421, 13.15], [-12.089, 9.086, 13.192], [-8.232, 8.336, 15.396], [-11.659, 11.153, 15.449], [-15.826, 9.666, 15.893], [-11.411, 15.404, 15.758], [-15.673, 14.078, 15.421], [-7.619, 12.524, 15.687], [-15.172, 18.267, 15.856], [-19.182, 16.732, 15.139], [-10.742, 8.941, 17.182], [-14.016, 11.416, 17.159], [-6.566, 10.194, 17.024], [-14.068, 15.848, 17.013], [-18.17, 14.511, 16.909], [-10.19, 13.087, 17.11], [-17.768, 18.443, 17.079], [-9.96, 17.446, 17.071], [-5.127, 7.97, 19.306], [-8.861, 10.785, 19.306], [-13.095, 9.378, 19.306], [-8.362, 15.008, 19.306], [-12.596, 13.6, 19.306], [-16.83, 12.193, 19.306], [-12.096, 17.823, 19.306], [-16.33, 16.416, 19.306], [-7.783, 8.439, 20.816], [-11.517, 11.254, 20.816], [-15.751, 9.847, 20.816], [-11.018, 15.477, 20.816], [-15.252, 14.07, 20.816], [-7.283, 12.662, 20.816], [-14.752, 18.292, 20.816], [-18.986, 16.885, 20.816], [-10.439, 8.908, 23.087], [-14.173, 11.724, 23.087], [-6.205, 10.316, 23.087], [-13.674, 15.946, 23.087], [-17.908, 14.539, 23.087], [-9.94, 13.131, 23.087], [-17.409, 18.762, 23.087], [-9.44, 17.354, 23.087], [-5.127, 7.97, 24.598], [-8.861, 10.785, 24.598], [-13.095, 9.378, 24.598], [-8.362, 15.008, 24.598], [-12.596, 13.6, 24.598], [-16.83, 12.193, 24.598], [-12.096, 17.823, 24.598], [-16.33, 16.416, 24.598]]}, "run_times": ["search of a film's placings with PET-MAD (168 atoms): 168 s on 16 vCPUs (AMD EPYC).", "r²SCAN+rVV10 relaxation of a slab, 5 runs (48 to 168 atoms): 37 to 498 s each on 16 vCPUs (AMD EPYC).", "r²SCAN+rVV10 levels of a slab (168 atoms): 87 s on 16 vCPUs (AMD EPYC)."]}